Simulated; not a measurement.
{"formula": "PbS", "space_group": "Fm-3m", "property": "a dopant's or impurity's charge states, levels and formation energy", "of": {"defect": "Ga on Pb's site"}, "series": ["Guests on Pb's site in PbS (Fm-3m)", "Ga on Pb's site in different crystals"], "results": {"r²SCAN+rVV10": {"method": {"name": "r²SCAN+rVV10 supercell at one k-point, searched from several starting structures in PBEsol, corrected for its size, and set against HSE06's band edges, with the energies of the states that are stable or nearly so from a larger supercell of 128 atoms at four k-points", "program": "VASP 6.6.1 for the supercells and the alignment of the band edges, and our DFT code for the host's permittivities, gap in HSE06 and competing phases, with our own scripts for the search, the relaxations and the size correction", "known_error": "As it's run here, 23 levels of single acceptors were 0.20 eV from measured ones on average, or 48% of their mean depth, and mostly too deep. It gave no value for 1 more, which may be the harder ones. For impurities of all sorts it missed our pass mark in Ge, since it lacked over a fifth of the levels and it often mistook the change from one guest to another: 29 levels were 24% of the gap off on average, and mostly too high. The tests of the method as it's run here weren't blind: the calculation, and our rules for which values count, were refined after results on those cases had been seen, though nothing was fitted to them. With earlier builds and no larger supercell, a blind test missed our pass mark on 15 acceptors, whose depths were 0.20 eV from measured ones on average (75% of the mean depth), and mostly too large. Formation energies were checked only for 8 interstitial 3d metals in Si, and were 0.43 eV (16%) from measured ones on average, and mostly too low.", "formation_energies": "They are VASP's, all lowered by 0.03 eV, which is our DFT code's difference from it on single points at a charge of +1, each with its own elements. That is because VASP's PAW files here are lighter."}, "values": {"host_band_gap_in_HSE06_eV": 0.8, "stable_charges": [1, -1], "transition_levels": [{"charges": "+1/-1", "above_valence_band_eV": 0.67, "below_conduction_band_eV": 0.14}], "formation_energy_with_fermi_level_at_valence_band_top_eV": {"+1": 0.3, "-1": 1.63}, "formation_energy_with_fermi_level_in_mid_gap_eV": 0.71, "growth_for_these_energies": {"favours_the_defect": "most", "chemical_potentials_from_elements_at_0_K_eV": {"Ga": -0.21, "Pb": 0.0}, "in_equilibrium_with": ["solid GaS from the Materials Project"]}}, "bader_charges": {"method": "Bader's partition of r²SCAN+rVV10's density in our DFT code, on VASP's structures and spins, in units of e. They are usually much smaller than formal charges.", "by_the_cell's_charge": {"+1": {"guest": 1.32, "atom_that_it_replaces": 1.06, "nearest_neighbours": [{"element": "S", "count": 4, "mean_charge": -1.02, "in_the_perfect_crystal": -1.06}]}, "−1": {"guest": 0.59, "atom_that_it_replaces": 1.06, "nearest_neighbours": [{"element": "S", "count": 6, "mean_charge": -1.06, "in_the_perfect_crystal": -1.06}]}}}, "second_code": {"method": "Our DFT code repeated the stable states in r²SCAN+rVV10 as single points on VASP's structures and spins, with its own PAW files and its own energies of the elements. It then searched each for a lower electronic state, with the spin free and the atoms held. The structures, the band edges, any change in a larger supercell and any hydrogen-like estimate are taken from the first calculation, so those aren't checked.", "levels_above_valence_band": {"(+1/−1)": {"VASP_eV": 0.67, "dft_eV": 0.67, "difference_as_percent_of_the_gap": 1.1}}, "formation_energy_from_the_elements_in_mid_gap": {"VASP_eV": 0.52, "dft_eV": 0.49, "difference_as_percent": -5.5}, "search_by_charge": {"+1": "It found no state more than 0.05 eV lower.", "−1": "It found no state more than 0.05 eV lower."}}}, "HSE06": {"method": {"name": "HSE06 supercell at one k-point, with the atoms relaxed from where r²SCAN+rVV10 left them after a search in PBEsol, and corrected for its size, with r²SCAN+rVV10's changes of energy in a larger supercell of 128 atoms at four k-points", "program": "Our DFT code, after the semilocal runs in VASP 6.6.1, with our own scripts for the search, the relaxations and the size correction", "known_error": "As it's run here, 22 levels of single acceptors were 0.12 eV from measured ones on average, or 29% of their mean depth. It gave no value for 2 more, which may be the harder ones. For impurities of all sorts it missed our pass mark in Ge, since it lacked over a fifth of the levels and it often mistook the change from one guest to another: 30 levels were 24% of the gap off on average, and mostly too high. The tests of the method as it's run here weren't blind: the calculation, and our rules for which values count, were refined after results on those cases had been seen, though nothing was fitted to them."}, "values": {"host_band_gap_eV": 0.8, "stable_charges": [1, -1], "further_charges_may_be_stable": true, "transition_levels": [{"charges": "+1/-1", "above_valence_band_eV": 0.71, "below_conduction_band_eV": 0.09}]}}, "DD-RSH-CAM": {"method": {"name": "DD-RSH-CAM supercell at one k-point, with the atoms relaxed from where r²SCAN+rVV10 left them after a search in PBEsol, and corrected for its size, with r²SCAN+rVV10's changes of energy in a larger supercell of 128 atoms at four k-points", "program": "Our DFT code, after the semilocal runs in VASP 6.6.1, with our own scripts for the search, the relaxations and the size correction", "known_error": "As it's run here, 20 levels of single acceptors were 0.53 eV from measured ones on average, or 122% of their mean depth, and mostly too deep. We count that as a miss. It gave no value for 4 more, which may be the harder ones. For impurities of all sorts it missed our pass mark in Ge, since it lacked over a fifth of the levels and it often mistook the change from one guest to another: 30 levels were 23% of the gap off on average, and mostly too high. The tests of the method as it's run here weren't blind: the calculation, and our rules for which values count, were refined after results on those cases had been seen, though nothing was fitted to them."}, "values": {"host_band_gap_eV": 0.59, "stable_charges": [1, 0], "transition_levels": [{"charges": "+1/0", "rests_on": "a hydrogen-like model with r²SCAN's band mass", "above_valence_band_eV": 0.59, "below_conduction_band_eV": 0.0, "kind": "shallow donor"}]}}}, "agreement": "The functionals r²SCAN+rVV10, HSE06 and DD-RSH-CAM agree that this defect can turn positive (a donor level), but not on whether it can also turn negative (an acceptor level): in r²SCAN+rVV10 and HSE06 it is stable at a charge of +1 and −1; in DD-RSH-CAM at +1 and 0. A level counts here however deep it is, and needn't dope the crystal. Further charges may be stable in HSE06. The one level that can be compared is (+1/−1): r²SCAN+rVV10 and HSE06 put it 84% and 89% of the way up their gaps, and differ by 5% of the gap. These results aren't independent: the hybrids start from r²SCAN+rVV10's structures and spins, or from each other's, and try no other charge, and r²SCAN+rVV10 takes HSE06's band edges.", "formation_energy_from_the_elements_in_mid_gap": {"about": "The guest comes from its element at 0 K, and any atom that it replaces returns to its own, so no compound limits their chemical potentials. The Fermi level is in the middle of HSE06's gap, and each method has its own lowest charge there. The elements have r²SCAN's structures and magnetic orders in each method, but for weak moments and moves worth under 0.05 eV, and any change that r²SCAN found in a larger supercell is added in each. Unless it's noted otherwise, the r²SCAN and rev-vdW-DF2 values are VASP's, shifted by our DFT code's difference from it on single points in r²SCAN. The HSE06 value comes from the same code and supercells as its levels, with no dispersion forces. The rev-vdW-DF2 value comes from single points in VASP on r²SCAN's structures and spins, at each charge within 0.5 eV of the lowest in r²SCAN. HSE06's and rev-vdW-DF2's formation energies haven't been checked against measurements.", "r²SCAN+rVV10": {"program": "VASP, shifted towards our DFT code", "charge": 1, "energy_eV": 0.49}, "HSE06": {"program": "our DFT code", "charge": 1, "energy_eV": 0.16, "by_charge_with_fermi_level_at_valence_band_top_eV": {"+1": -0.24, "−1": 1.19}}, "rev-vdW-DF2": {"program": "VASP, shifted towards our DFT code", "charge": 1, "energy_eV": 0.6}, "agreement": {"on_the_sign": "they agree", "spread_eV": 0.44, "spread_as_percent_of_the_mean_size": 106}}, "explaining_quantities": {"about": "These are for the first supercell, and the charges that came out stable, except those whose energy is only an estimate. Each functional relaxes from the last one's structure, and stops once it's predicted to gain under 8 meV more (16 in r²SCAN, after its first step), so distances may be a few hundredths of an Å off its own minimum, or still the last one's. One k-point can split bonds that should be equal, by as much as 6% for a soft centre in a narrow gap, and so a splitting of that size doesn't show a real distortion. A guest's move off its site may be false too. Orbitals are Kohn–Sham ones at the supercell's one k-point, which misses the band edges, and count from that functional's own valence-band top with no correction for the cell's charge, so they aren't transition levels. The nearest atoms needn't all be bonded.", "host_band_edges_on_r²SCAN+rVV10's_structure_with_the_mean_potentials_aligned": {"r²SCAN+rVV10": {"valence_band_top_eV": 0.0, "conduction_band_bottom_eV": 0.6}, "HSE06": {"valence_band_top_eV": -0.15, "conduction_band_bottom_eV": 0.66}}, "host_static_permittivity_in_r²SCAN_principal_values": [217.1, 217.1, 217.1], "r²SCAN+rVV10": {"moments_and_shares": "within VASP's atomic spheres", "nearest_atoms_of_the_replaced_atom_Å": {"S": [2.97, 2.97, 2.97, 2.97, 2.97, 2.97]}, "by_charge": {"+1": {"nearest_atoms_Å": {"S": [2.3, 2.3, 2.33, 2.33, 3.69, 3.69]}, "guest_off_its_site_Å": 0.68, "largest_move_of_a_host_atom_Å": 0.83, "the_cell's_moment_μB": 0, "highest_filled_orbital": {"eV": -0.46, "percent_on_the_guest": 0}, "lowest_empty_orbital": {"eV": 0.81, "percent_on_the_guest": 8}}, "-1": {"no_atom_moved_in_this_functional": true, "nearest_atoms_Å": {"S": [2.96, 2.98, 2.99, 3.01, 3.02, 3.03]}, "guest_off_its_site_Å": 0.03, "largest_move_of_a_host_atom_Å": 0.05, "the_cell's_moment_μB": 0, "highest_filled_orbital": {"eV": -0.13, "percent_on_the_guest": 22}, "lowest_empty_orbital": {"eV": 0.95, "percent_on_the_guest": 0}}}}, "HSE06": {"moments_and_shares": "Hirshfeld's and Voronoi's, in our DFT code", "nearest_atoms_of_the_replaced_atom_Å": {"S": [2.97, 2.97, 2.97, 2.97, 2.97, 2.97]}, "by_charge": {"+1": {"nearest_atoms_Å": {"S": [2.3, 2.3, 2.34, 2.34, 3.72], "Pb": [3.7]}, "guest_off_its_site_Å": 0.68, "largest_move_of_a_host_atom_Å": 0.84, "the_cell's_moment_μB": 0, "highest_filled_orbital": {"eV": -0.51, "percent_on_the_guest": 0}, "lowest_empty_orbital": {"eV": 1.1, "percent_on_the_guest": 4}}, "-1": {"nearest_atoms_Å": {"S": [2.98, 2.99, 3.0, 3.03, 3.03, 3.04]}, "guest_off_its_site_Å": 0.02, "largest_move_of_a_host_atom_Å": 0.06, "the_cell's_moment_μB": 0, "highest_filled_orbital": {"eV": -0.22, "percent_on_the_guest": 14}, "lowest_empty_orbital": {"eV": 1.17, "percent_on_the_guest": 1}}}}, "DD-RSH-CAM": {"moments_and_shares": "Hirshfeld's and Voronoi's, in our DFT code", "nearest_atoms_of_the_replaced_atom_Å": {"S": [2.97, 2.97, 2.97, 2.97, 2.97, 2.97]}, "by_charge": {"+1": {"nearest_atoms_Å": {"S": [2.31, 2.31, 2.35, 2.35, 3.7, 3.7]}, "guest_off_its_site_Å": 0.67, "largest_move_of_a_host_atom_Å": 0.82, "the_cell's_moment_μB": 0, "highest_filled_orbital": {"eV": -0.55, "percent_on_the_guest": 0}, "lowest_empty_orbital": {"eV": 0.91, "percent_on_the_guest": 4}}}}}, "structure": {"host": {"relaxed_in": "r²SCAN+rVV10", "relaxed_by": "our DFT code", "cell": {"a": 5.942}, "sites": [["Pb", "4a", 0, 0, 0], ["S", "4b", 0.5, 0.5, 0.5]], "starting_structure": "a measured one from the Crystallography Open Database"}, "defect_in_r²SCAN+rVV10": {"supercell_vectors_Å": [[8.913, 0.0, -8.913], [0.0, 8.913, -8.913], [8.913, 8.913, 0.0]], "the_16_nearest_atoms_from_the_guest_by_charge_Å": {"+1": [["S", -0.57, -2.15, -0.57], ["S", -0.57, 2.15, -0.57], ["S", 2.29, 0.0, -0.44], ["S", -0.44, 0.0, 2.29], ["S", -3.65, -0.01, -0.5], ["S", -0.5, -0.01, -3.65], ["Pb", 2.62, 0.0, 2.62], ["Pb", -0.44, -2.97, 2.52], ["Pb", -0.44, 2.98, 2.51], ["Pb", 2.52, -2.97, -0.44], ["Pb", 2.51, 2.98, -0.44], ["Pb", -3.45, 0.0, 2.49], ["Pb", 2.49, 0.0, -3.45], ["Pb", -3.43, -2.86, -0.46], ["Pb", -0.45, -2.86, -3.43], ["Pb", -3.43, 2.87, -0.46]], "-1": [["S", -0.01, 2.96, -0.02], ["S", -0.02, -0.02, 2.98], ["S", 2.99, -0.02, -0.03], ["S", -3.01, -0.01, -0.01], ["S", -0.01, -3.02, -0.02], ["S", 0.0, -0.02, -3.03], ["Pb", -0.01, 2.93, 2.92], ["Pb", 2.94, -0.01, 2.92], ["Pb", 2.93, 2.93, -0.02], ["Pb", -2.95, -0.02, 2.93], ["Pb", -2.96, 2.93, -0.02], ["Pb", -0.01, -2.96, 2.93], ["Pb", 2.94, -2.96, -0.02], ["Pb", -0.01, 2.93, -2.96], ["Pb", 2.94, -0.01, -2.96], ["Pb", -2.95, -0.01, -2.95]]}}}, "notes": {"on all the methods": ["Charges from +1 to −1 were calculated, in a supercell of 54 atoms whose images lie 12.6 Å apart. There, at one mean-value k-point, away from Γ, VASP relaxed 27 defect structures with PBEsol, and then, with r²SCAN+rVV10, the best at each charge that the defect held. A relaxation stops, often at its first step in the second functional, once it is predicted to gain under 4 meV more in the first or 8 meV in the second (16 after its first step), and that gain is counted. One that runs out of steps may have up to 50 meV left. The size correction (after Kumagai and Oba) uses a static permittivity of over 200. Of the structures in PBEsol, 16 began from random distortions, at charges of +1 and −1. Where PBEsol left other forms near the best there, the lowest few were relaxed in r²SCAN+rVV10 too. Last, two in PBEsol began from the best structure of a nearby charge. That stage found no clearly lower state that is counted. Since the first supercell's size can decide between close structures, one more of them, at a charge of −1, was relaxed in r²SCAN+rVV10 in a larger one too. No clearly lower state came of that.", "Only the nearest neighbours are listed, so longer bonds may be left out.", "Every value leaves out spin–orbit coupling, which in r²SCAN+rVV10 narrows the host's gap by 0.48 eV (82%).", "The host was relaxed with its symmetry kept. On a coarser k-mesh that both codes took, VASP's gap with the supercell's PAW files differs from our DFT code's in HSE06 by +0.011 eV (+1.4%), and in DD-RSH-CAM by +0.051 eV (+8.7%). The conduction-band bottom is set by our DFT code's gap, so depths below it from VASP's cells would change by as much against VASP's own.", "DD-RSH-CAM's share of exact exchange comes from the electronic permittivity in r²SCAN, and wasn't made self-consistent. Fitted to the screening in the random-phase approximation on r²SCAN's bands, its inverse range is 1.22 Å⁻¹.", "Spin–orbit coupling closes the host's gap in r²SCAN, or nearly does, and may invert its bands, so that gap's change may understate how far the edges move.", "The search can still miss a lower structure. In 91 settled defects of a random sample, twelve further random starting structures at each charge that they held lowered the least energy at some Fermi level by over 0.1 eV in 11, in r²SCAN's first supercell. The median of those falls was 0.4 eV (17% of the gap), and the largest 1.9 eV. Counting unstable charges too, 27 of 424 states fell by over 0.1 eV. This record's values include no such further random structures.", "To scale any error here, 0.1 eV is 12% of this crystal's gap in HSE06. The tests and other runs of ours that the methods' notes cite mostly used earlier builds of the programs."], "on r²SCAN+rVV10": ["Aligned by the mean electrostatic potential, HSE06's valence-band top lies 0.15 eV below r²SCAN+rVV10's, and its conduction-band bottom 0.06 eV above r²SCAN+rVV10's, whose gap is 0.60 eV with the supercell's settings. Unless it is said below, a deep level stays put while those edges move, so its depth changes by that edge's shift.", "With r²SCAN+rVV10, VASP also relaxed the states that are stable or nearly so in a larger supercell, of 128 atoms whose images lie 16.8 Å apart, and corrected them likewise. That changed their energies by +0.23 eV at +1 and −0.02 eV at −1. In that cell they and the perfect crystal were last relaxed with four k-points in place of one, which by itself changed their energies by up to 0.05 eV. The results include those changes, while the structures are the first cell's. Any other charge takes the change of the nearest one that was repeated. Counting from the valence-band top, the first cell alone gave (+1/−1) at 0.79 eV. A still larger cell might move (+1/−1) and the formation energy by up to as much again, either way.", "The level (+1/−1) takes more than one electron at once (negative U), and there the charge 0 lies 0.14 eV higher by a hydrogen-like estimate.", "At a charge of −1, it has 6 S at 2.96 to 3.03 Å, where Pb had 6 S at 2.97 Å. At a charge of +1, it has 4 S at 2.30 to 2.33 Å, where Pb had 6 S at 2.97 Å (of which 2 S are now 3.69 Å away), and lies 0.7 Å off the site, and 2 S atoms have moved 0.8 Å towards the defect's site.", "The chemical potentials rest on energies at 0 K in r²SCAN+rVV10, by our DFT code, of the elements, the host and any competing phases, each relaxed within its symmetry and searched for lower magnetic states in small cells. Those phases were picked from lists of known and predicted crystals by earlier calculations and learned potentials' estimates, so one may have been missed. Unmeasured cells that seem to be only the host with a little of the guest weren't counted.", "The formation energy depends only on the difference between the two chemical potentials, and other pairs may give the same."], "on HSE06": ["Our DFT code then relaxed the perfect cell and two of the defect's structures in HSE06, on the same lattice but without dispersion forces. The perfect cell's atoms hardly moved. The valence-band top is the perfect cell's highest level, moved by HSE06's step from its k-point to the true top, and the gap of 0.8 eV is HSE06's by our DFT code.", "At each structure's end our DFT code searched for a lower electronic state, with the net spin free. The atoms were held in that search, so it can miss a state that is lower only once they have moved. For the states that count it found none more than 0.03 eV lower.", "With r²SCAN+rVV10, VASP also relaxed the states that are stable or nearly so in a larger supercell, of 128 atoms whose images lie 16.8 Å apart, and corrected them likewise. That changed their energies by +0.23 eV at +1 and −0.02 eV at −1. In that cell they and the perfect crystal were last relaxed with four k-points in place of one, which by itself changed their energies by up to 0.05 eV. HSE06 wasn't run in that cell, and its energies at those charges are given the same changes. A still larger cell might move a level by up to as much again, either way. Any other charge takes the change of the nearest one that was repeated.", "As the Fermi level rises through the gap, the defect's charge goes from +1 to −1. (+1/−1) lies 0.71 eV above the valence-band top and 0.09 eV below the conduction-band bottom. It takes more than one electron at once, but there the charge 0 lies 0.09 eV higher by a hydrogen-like estimate, so near that a negative U isn't shown.", "Counting from the valence-band top, the study from r²SCAN+rVV10's energies, in the same gap, has (+1/−1) at 0.66 eV.", "At a charge of −1, it has 6 S at 2.98 to 3.04 Å, where Pb had 6 S at 2.97 Å. At a charge of +1, it has 4 S at 2.30 to 2.34 Å, where Pb had 6 S at 2.97 Å (of which 2 S are now 3.72 Å away), and lies 0.7 Å off the site, and 2 S atoms have moved 0.8 Å towards the defect's site.", "The defect's own relaxation in HSE06 gained 0.02 eV at +1 and 0.00 eV at −1.", "The level (+1/−1) lies so near the conduction-band bottom that the charge −1 may not be stable."], "on DD-RSH-CAM": ["Our DFT code then relaxed the perfect cell and two of the defect's structures in DD-RSH-CAM, on the same lattice but without dispersion forces. The perfect cell's atoms hardly moved. The valence-band top is the perfect cell's highest level, moved by DD-RSH-CAM's step from its k-point to the true top, and the gap of 0.6 eV is DD-RSH-CAM's by our DFT code. DD-RSH-CAM's share of exact exchange falls from 100% at short range to 7% at long range, which is the inverse of the crystal's electronic permittivity, and is half way between at 0.4 Å.", "At each structure's end our DFT code searched for a lower electronic state, with the net spin free. The atoms were held in that search, so it can miss a state that is lower only once they have moved. For the states that count it found none more than 0.03 eV lower.", "With r²SCAN+rVV10, VASP also relaxed the states that are stable or nearly so in a larger supercell, of 128 atoms whose images lie 16.8 Å apart, and corrected them likewise. That changed their energies by +0.23 eV at +1 and −0.02 eV at −1. In that cell they and the perfect crystal were last relaxed with four k-points in place of one, which by itself changed their energies by up to 0.05 eV. DD-RSH-CAM wasn't run in that cell, and its energies at those charges are given the same changes. A still larger cell might move a level by up to as much again, either way. Any other charge takes the change of the nearest one that was repeated.", "As the Fermi level rises through the gap, the defect's charge goes from +1 to 0. (+1/0) is shallow: no deeper state of its electron was found, and a hydrogen-like model with a calculated band mass of 0.19 free-electron masses binds it by under 0.01 eV. No negative state was found to be stable in the gap (though the crossing (+1/−1) lies only 0.03 eV inside the conduction band).", "Counting from the valence-band top, the study from r²SCAN+rVV10's energies, in HSE06's gap of 0.8 eV, has (+1/−1) at 0.66 eV. That puts (+1/−1) 0.14 eV below HSE06's conduction-band bottom.", "At a charge of +1, it has 4 S at 2.31 to 2.35 Å, where Pb had 6 S at 2.97 Å (of which 2 S are now 3.70 Å away), and lies 0.7 Å off the site, and 2 S atoms have moved 0.8 Å towards the defect's site.", "At a charge of −1 it can rearrange, but the best such structure that was found misses being stable by 0.06 eV where it comes nearest: it has 6 S at 2.96 to 3.03 Å, where Pb had 6 S at 2.97 Å.", "The defect's own relaxation in DD-RSH-CAM gained 0.01 eV at +1 and 0.00 eV at −1.", "A shallow level's depth isn't the hybrid's own, since the model takes the mass and permittivity that the study in r²SCAN used."]}, "run_times": ["HSE06 single point, with a search for lower states, in our DFT code (54 atoms): 236 s on 8 vCPUs (AMD EPYC).", "HSE06 relaxation, with a search for lower states, in our DFT code, 3 runs (54 atoms): 85 to 743 s each on 8 vCPUs (AMD EPYC, Intel Xeon).", "HSE06 band edges of the host in our DFT code (2 atoms): 5 s on 16 vCPUs (AMD EPYC).", "DD-RSH-CAM single point, with a search for lower states, in our DFT code (54 atoms): 211 s on 8 vCPUs (AMD EPYC).", "DD-RSH-CAM relaxation, with a search for lower states, in our DFT code, 3 runs (54 atoms): 161 to 1,027 s each on 8 vCPUs (AMD EPYC, Intel Xeon).", "DD-RSH-CAM band edges of the host in our DFT code (2 atoms): 6 s on 16 vCPUs (AMD EPYC).", "HSE06 single point of a reference in our DFT code, 2 runs (1 to 4 atoms): 15 to 23 s each on 8 vCPUs (AMD EPYC).", "r²SCAN+rVV10 single point, with a search for lower states, in our DFT code, 3 runs (54 atoms): 41 to 108 s each on 8 vCPUs (AMD EPYC, Intel Xeon).", "r²SCAN+rVV10 single point of a reference in our DFT code, 2 runs (1 to 4 atoms): 3 to 6 s each on 8 vCPUs (AMD EPYC)."]}